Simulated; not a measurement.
{"formula": "CsBa2PuO5", "space_group": "Immm", "property": "effective masses", "method": {"name": "r²SCAN without spin–orbit coupling or phonons, as the bare bands' conductivity masses, averaged over each edge's carriers at 300 K", "program": "The DFT code and BoltzTraP2 26.3.1"}, "notes": ["A carrier's mass is the harmonic mean over directions.", "The distance to the next band is the least at one k-point, among the states within 0.1 eV of the edge.", "The masses are averaged over magnetic domains.", "A density-of-states mass is that of one band with both spins which would hold as many carriers.", "The moments are held in their order, which a real crystal may have lost at 300 K. Another order, even of nearly the same energy, can halve or double a heavy mass.", "In reality an actinide's 5f bands are much changed by spin–orbit coupling and by correlation, which are left out, so the figures for any edge that is made of them are only a rough guide.", "Coordinates of k are in the reciprocal axes of the conventional cell.", "The remaining notes are on the crystal's structure and ground state.", "A partly filled 5f shell has several states in r²SCAN, and a calculation can end in one that is up to 0.1 eV per atom above the lowest, with another gap and another ranking of the magnetic orders.", "r²SCAN puts the filled 5f levels of plutonium too high and the empty ones too low, so the real gap may be much wider than r²SCAN's, as it was by 1.5 to 2 eV in our tests of three dioxides.", "With spin–orbit coupling a gap in r²SCAN is usually too narrow, so it needn't be nearer the real one than the gap without.", "r²SCAN can choose the wrong magnetic order, or give one to a crystal that really has none."], "caution": "Some of these results are doubtful; see the notes after them.", "values": {"electron_mass_mₑ": 22, "electron_masses_by_direction_mₑ": {"along c": 16, "along b": 21, "along a": 34}, "electron_density_of_states_mass_mₑ": 14, "effective_density_of_conduction_states_at_300_K_per_cm3": 1.3e+21, "conduction_bottom_at": "zone-boundary point k = (0.5, 0, 0.5)", "distance_to_the_next_conduction_band_of_its_spin_eV": 0.07, "distance_to_the_conduction_bottom_of_the_other_spin_eV": 0.52, "hole_mass_mₑ": 3.1, "hole_masses_by_direction_mₑ": {"along a": 1.4, "along c": 6.5, "along b": 7.4}, "hole_density_of_states_mass_mₑ": 2.5, "effective_density_of_valence_states_at_300_K_per_cm3": 9.7e+19, "valence_top_at": "Γ", "distance_to_the_next_valence_band_of_its_spin_eV": 0.11, "distance_to_the_valence_top_of_the_other_spin_eV": 1.12}, "structure": {"cell": {"a": 4.412, "b": 6.7, "c": 12.173}, "sites": [["Cs", "2a", 0, 0, 0], ["Ba", "4j", 0.5, 0, 0.2743], ["Pu", "2c", 0.5, 0.5, 0], ["O", "2d", 0.5, 0, 0.5], ["O", "8l", 0, 0.2108, 0.3694]], "relaxed_in": "r²SCAN", "starting_structure": "a calculated one from the Alexandria database"}, "ground_state": {"method": "r²SCAN", "program": "dft", "energy_above_hull_meV_per_atom": 0, "magnetic_order": "ferromagnetic", "kind_of_order_is_decided_in_this_method": false}, "notes_on_the_results": {"notes": ["The gap of these bands, 1.08 eV, is well under HSE06's, 2.70, so their edges may be other states than the real ones, or have other shapes.", "The remaining notes are on the crystal's structure and ground state.", "The ground state's moments on plutonium are the spins alone, without the orbital moments that spin–orbit coupling brings. The real moments on plutonium, and their order, may be quite different, or they may vanish.", "The magnetic order is undecided, since the lowest states are too close to rank with confidence.", "A distortion to a lower symmetry strains the crystal by up to 0.3% and shifts atoms by up to 0.04 Å, which is averaged out in the structure that is given."], "on_the_method": {"known_error": "We have no test on magnets or on bands as narrow as its electrons' and holes', whose masses depend strongly on the functional, and whose real carriers often hop as small polarons."}}, "run_times": {"this_property": ["r²SCAN single point with band energies, 5 runs (9 atoms, 243 k-points, spin-polarised): from 31 s (bands at 85 k-points) to 93 s (bands at 299 k-points) on 16 vCPUs (Intel Xeon), summing to 5.3 min.", "BoltzTraP2, band interpolation and Boltzmann transport (9 atoms, 6 bands, 499 irreducible k-points): 7 s on 4 vCPUs (AMD EPYC).", "Together these used 86 vCPU-minutes."]}}